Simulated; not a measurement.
{"formula": "Pu2OBr3", "space_group": "C2/m", "property": "refractive index and optical absorption", "method": {"name": "r²SCAN+rVV10 by independent particles, moved to HSE06's gap, without excitons, local fields, phonons or spin–orbit coupling", "program": "dft", "known_error": "We have no test on magnets, and in our tests on 54 other crystals with direct gaps over 1.2 eV, it missed the refractive index measured below the gap by 3% on average."}, "notes": ["Spin–orbit coupling, which is left out, splits a partly filled f shell, and may change the gap and this spectrum markedly.", "The onsets share the error of HSE06's gap. We have no test on such magnets, and in our tests on four magnetic dioxides of actinides HSE06 missed the measured gap by 0.3 eV on average.", "Coordinates of k are in the reciprocal axes of the conventional cell.", "The remaining notes are on the crystal's structure and ground state.", "A partly filled 5f shell has several states in r²SCAN, and a calculation can end in one that is up to 0.1 eV per atom above the lowest, with another gap and another ranking of the magnetic orders.", "r²SCAN puts the filled 5f levels of plutonium too high and the empty ones too low, so the real gap may be much wider than r²SCAN's, as it was by 1.5 to 2 eV in our tests of three dioxides.", "r²SCAN+rVV10 can choose the wrong magnetic order, or give one to a crystal that really has none."], "caution": "Some of these results are doubtful; see the notes after them.", "structure": {"cell": {"a": 16.485, "b": 3.998, "c": 10.832, "beta": 118.77}, "sites": [["Pu", "4i", 0.0858, 0, 0.444], ["Pu", "4i", 0.3687, 0, 0.2144], ["O", "4i", 0.0744, 0, 0.6506], ["Br", "4i", 0.1598, 0, 0.0113], ["Br", "4i", 0.2674, 0, 0.3796], ["Br", "4i", 0.4494, 0, 0.7813]], "relaxed_in": "r²SCAN+rVV10", "starting_structure": "a calculated one from the Alexandria database"}, "values": {"refractive_index_at_long_wavelengths": 2.73, "electronic_permittivity": 7.46, "refractive_index_at_589_nm": 1.86, "refractive_index_at_589_nm_by_polarisation": {"along b": 1.27, "at 57° from a": 1.87, "at 29° from c": 2.3}, "birefringence_at_long_wavelengths": 0.804, "birefringence_at_589_nm": 1.034, "abbe_number": null, "onset_of_direct_absorption_at_1_per_μm_eV": 0.94, "onset_above_band_gap_eV": 0.02, "onset_of_direct_absorption_at_10_per_μm_eV": 1.01, "direct_absorption_at_589_nm_per_μm": 3.9, "efficiency_of_an_ideal_solar_cell_0.5_μm_thick_by_direct_absorption_percent": 30.0}, "ground_state": {"method": "r²SCAN+rVV10", "program": "dft", "energy_above_hull_meV_per_atom": 11, "magnetic_order": "antiferromagnetic"}, "notes_on_the_results": {"notes": ["Every transition is moved up by 0.58 eV, which makes the least direct gap 0.92 eV, as in HSE06. That is also its band gap.", "The transition across r²SCAN+rVV10's least direct gap, at a point near k = (0.02, 0.22, 0.41), is forbidden or nearly so: its Kane energy 2|p|²/m is under 0.01 eV. No transition at that point up to 3.0 eV higher has a mean Kane energy of 1 eV. But absorption is strong just above that gap, so the transition across the least direct gap doesn't describe the edge.", "The polarisations' onsets lie close together: their spread, from where one reaches 1 per μm to where all do, is 0.06 eV.", "Up to 8 eV, the mean ε₂, smoothed by 0.1 eV, has peaks of 10 at 1.1 eV, 1.6 at 2.3 eV, 1.7 at 3.0 eV and 2.2 at 4.7 eV.", "Light of 589 nm lies above the direct gap, so the index there is the real part of a complex one, which we haven't tested and which can change fast with the wavelength. The mean index rises by 0.1962 from 656 to 486 nm, for an Abbe number of 4.5, which doesn't count, since the crystal absorbs at or near those wavelengths.", "Sunlight (AM1.5G) offers 51.9 mA/cm² above the band gap of 0.92 eV, of which a film 500 nm thick on a mirror, with no reflection at its front, absorbs 51.1. With only the radiative loss of a perfect absorber with that gap, a film's efficiency would be 30.0%. That is as uncertain as the absorption near the edge.", "The shift exceeds the gap that it corrects, so the strength of the absorption near the edge is uncertain. Where that absorption is strong, the index is uncertain too, even at long wavelengths. In a magnet one shift for all transitions is crude, and those within an ion's own shell, which colour many such crystals, are missing. With Pu, spin–orbit coupling could lower the edge by anything from almost nothing to about 1.2 eV, and no value from this spectrum is corrected for that. If p, d or f levels of Pu form a band edge, spin–orbit coupling mixes them, which can brighten a weak or forbidden transition, though not one that parity forbids. r²SCAN+rVV10 misplaces the f levels of Pu, so the transitions from or to them are unreliable.", "The remaining notes are on the crystal's structure and ground state.", "The crystal's strongest bonds, judged by their lengths, formed layers before its relaxation, and now form a three-dimensional network.", "The ground state's moments on plutonium are the spins alone, without the orbital moments that spin–orbit coupling brings. The real moments on plutonium, and their order, may be quite different, or they may vanish."]}, "run_times": {"this_property": ["HSE06 single point with band energies, 2 runs (12 atoms, 24 k-points, spin-polarised): 10 min (bands at 3 k-points) and 11 min (bands at 4 k-points) on 16 vCPUs.", "PBEsol+U single point, 2 runs (12 atoms, 12 k-points, spin-polarised): 36 s to 2.3 min each on 4 vCPUs (Intel Xeon 6975P-C).", "PBEsol+U search for the lowest filling of the orbitals (12 atoms, 12 k-points, spin-polarised, light settings): 7.8 min on 4 vCPUs (Intel Xeon 6975P-C).", "r²SCAN+rVV10 single point with independent-particle optics, 2 runs (12 atoms, 144 k-points, spin-polarised): 4.1 min (1 k-point for the optics, 64 empty bands) and 17 min (105 empty bands, k·p interpolation between the k-points) on 16 vCPUs.", "Together these used 12 vCPU-hours."]}}